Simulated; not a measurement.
{"formula": "Sn4SbTe2S", "space_group": "P2/m", "property": "relaxed structure and formation energy", "method": {"name": "r²SCAN+rVV10", "program": "dft"}, "notes": ["A learned potential took the relaxation's first steps, and DFT finished it. No distortion of lower symmetry was looked for, except any that an order of spins or orbitals brings, so the crystal may be unstable against one.", "The values with spin–orbit coupling rest on a further run, with no atom moved. All the others leave it out.", "The hull is built from a list of measured and predicted phases of these elements, in the same method. Most of those were relaxed by a learned potential and then loosely by DFT, which in a few left the potential's cell as it was.", "The states at the Fermi level are averaged over about 0.1 eV.", "A label such as Sn1 counts that element's sites, in the structure's order.", "Our list of phases has no other structure of this formula, so none was compared."], "structure": {"cell": {"a": 7.465, "b": 4.309, "c": 7.567, "beta": 109.56}, "sites": [["Sn", "2m", 0.2651, 0, 0.7713], ["Sn", "2n", 0.2502, 0.5, 0.2337], ["Sb", "1a", 0, 0, 0], ["Te", "1f", 0, 0.5, 0.5], ["Te", "1g", 0.5, 0, 0.5], ["S", "1e", 0.5, 0.5, 0]], "relaxed_in": "r²SCAN+rVV10", "before_relaxation": {"source": "a calculated one from the Alexandria database", "space_group": "P2/m", "cell": {"a": 7.553, "b": 4.37, "c": 7.632, "beta": 109.53}, "sites": [["Sn", "2m", 0.2659, 0, 0.7712], ["Sn", "2n", 0.2511, 0.5, 0.2334], ["Sb", "1a", 0, 0, 0], ["Te", "1f", 0, 0.5, 0.5], ["Te", "1g", 0.5, 0, 0.5], ["S", "1e", 0.5, 0.5, 0]]}}, "values": {"formation_energy_eV_per_atom": -0.207, "energy_above_hull_meV_per_atom": 68, "cohesive_energy_eV_per_atom": 3.3, "band_gap_eV": 0.0, "states_at_fermi_level_per_eV_per_atom": 0.38, "unenhanced_sommerfeld_coefficient_mJ_per_K2_per_mol_of_atoms": 0.9, "density_g_per_cm3": 6.4, "volume_Å3_per_atom": 28.67, "magnetic_order": "none", "formation_energy_with_spin_orbit_eV_per_atom": -0.198, "band_gap_with_spin_orbit_eV": 0.0, "states_at_fermi_level_with_spin_orbit_per_eV_per_atom": 0.38, "dimensions_of_bonding": 3, "is_polar": false, "nearest_neighbours_Å": {"Sn–S": 2.95, "Sn–Sb": 3.01, "Sn–Te": 3.11}, "neighbours": {"Sn1": "2 S at 2.95 Å, 1 Sb at 3.03 Å and 3 Te (1 at 3.11 and 2 at 3.17 Å)", "Sn2": "1 S at 2.97 Å, 2 Sb at 3.01 Å and 3 Te (2 at 3.11 and 1 at 3.17 Å) [SnSTe₃, with angles of 87, 88, 91 and 177°]", "Sb": "6 Sn (4 at 3.01 and 2 at 3.03 Å) [octahedron, angles 87 to 93°]", "Te1": "6 Sn at 3.17 Å", "Te2": "6 Sn at 3.11 Å", "S": "6 Sn (4 at 2.95 and 2 at 2.97 Å)"}, "lowest_mixture_of_other_formulas": [{"formula": "SnTe", "space_group": "Fm-3m", "share_of_atoms": 0.5, "formation_energy_eV_per_atom": -0.283, "structure_is_from": "the Materials Project"}, {"formula": "SnS", "space_group": "Pnma", "share_of_atoms": 0.25, "formation_energy_eV_per_atom": -0.522, "structure_is_from": "the Materials Project"}, {"formula": "SnSb", "space_group": "C2/m", "share_of_atoms": 0.25, "formation_energy_eV_per_atom": -0.014, "structure_is_by_analogy": true}], "energy_above_that_mixture_meV_per_atom": 68}, "notes_on_the_results": {"notes": ["Through its 3 Te and 2 S, Sn1 shares edges with 8 Sn, and corners with 9 Sn (Sn–S/Te–Sn 88 to 180°). Through its 3 Te and 1 S, Sn2 shares edges with 5 Sn, and corners with 10 Sn (Sn–S/Te–Sn 88 to 180°). That count leaves out Sb.", "The formation energy is relative to grey Sn, rhombohedral Sb, trigonal Te and orthorhombic S₈.", "No lower state came from starting with parallel or opposed spins."], "on_the_method": {"known_error": "On compounds with a large volume per atom in our tests, it missed measured formation enthalpies by 0.06 eV per atom and volumes by 1.7% on average. Its competing phases and elements may have used any of our builds. Put on one zero, their energies agreed within 0.13 meV per atom in nine of ten, but about one magnetic run in fifty ended in another state."}}, "run_times": {"relaxation_and_ground_state": ["The learned potential PET-MAD, first guess at the structure, which DFT may not use (8 atoms): 13 s on 4 vCPUs (Intel Xeon).", "r²SCAN+rVV10 single point, 2 runs (8 atoms): 13 s (48 k-points, spin-polarised) and 14 s (128 k-points, light settings) on 4 vCPUs (AMD EPYC).", "r²SCAN+rVV10 single point, 6 runs (spin-polarised, light settings): from 8 s (8 atoms, 128 k-points) to 13 s (16 atoms, 64 k-points) on 16 vCPUs (AMD EPYC), summing to 63 s.", "r²SCAN+rVV10 relaxation, 2 runs (8 atoms, 5 steps): 15 s (168 k-points) and 20 s (384 k-points) on 16 vCPUs (AMD EPYC).", "r²SCAN+rVV10 single point with band energies (8 atoms, 224 k-points, bands at 297 k-points): 13 s on 16 vCPUs (AMD EPYC).", "r²SCAN+rVV10 single point with density of states (8 atoms, 80 k-points, 640-point k-mesh for the density of states): 9 s on 16 vCPUs (AMD EPYC).", "r²SCAN+rVV10+SOC single point with density of states (8 atoms, 80 k-points, 640-point k-mesh for the density of states): 31 s on 16 vCPUs (AMD EPYC).", "Together these used 43 vCPU-minutes."]}}